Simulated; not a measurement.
{"formula": "Na2MnInSe4", "space_group": "P2/m", "property": "electric field gradients and quadrupole couplings", "method": {"name": "r²SCAN", "program": "dft", "known_error": "In our tests on 74 crystals, none a known magnet or with a U, 83 quadrupole couplings lay typically 10% from the measured ones, but small ones can be far off, and in four salts with nearly degenerate d orbitals Fe's Mössbauer splittings were mostly 1.6 to 3 times too large."}, "notes": ["The gradients are for atoms at rest. Vzz is the tensor's principal value of largest size. A coupling is the size of eQVzz/h, for the isotope's tabulated quadrupole moment Q (Stone, IAEA, INDC(NDS)-0833, 2021). A site's number counts its element's sites in the structure's order.", "Spin–orbit coupling is left out, which can move the gradients at and beside In. In our tests it moved some heavy elements' by next to nothing, and Bi's in Bi₂Se₃ by over half.", "The gradients are those of the magnetic state, whose order, uneven filling of the orbitals or slight distortion can give a site a gradient or an asymmetry that the structure's symmetry forbids. Where it makes a site's atoms differ, the largest is given. An NQR line leaves out the hyperfine field of that order, which would split it.", "The remaining notes are on the crystal's structure and ground state.", "Without a U, r²SCAN can turn an insulating sulfide or selenide with moments into a metal, as r²SCAN did GaV₄S₈ in our tests, though most such metals had no gap in HSE06 either.", "r²SCAN can give a metal moments that are too large, or that the real one lacks, and can choose the wrong order."], "structure": {"cell": {"a": 6.721, "b": 3.921, "c": 7.283, "beta": 107.84}, "sites": [["Na", "1a", 0, 0, 0], ["Na", "1e", 0.5, 0.5, 0], ["Mn", "1f", 0, 0.5, 0.5], ["In", "1g", 0.5, 0, 0.5], ["Se", "2m", 0.2292, 0, 0.713], ["Se", "2n", 0.2468, 0.5, 0.2842]], "relaxed_in": "r²SCAN", "starting_structure": "a calculated one from the Alexandria database"}, "values": {"sites": {"Na1": {"Vzz_1e21_V_per_m2": -0.32, "asymmetry": 0.29, "isotope": "23Na", "quadrupole_coupling_size_MHz": 0.814, "highest_NQR_line_MHz": 0.413}, "Na2": {"Vzz_1e21_V_per_m2": -0.32, "asymmetry": 0.68, "isotope": "23Na", "quadrupole_coupling_size_MHz": 0.793, "highest_NQR_line_MHz": 0.425}, "Mn": {"Vzz_1e21_V_per_m2": -0.45, "asymmetry": 0.54, "isotope": "55Mn", "quadrupole_coupling_size_MHz": 3.58, "highest_NQR_line_MHz": 1.02}, "In": {"Vzz_1e21_V_per_m2": -1.66, "asymmetry": 0.15, "Vzz_axis": "towards a neighbouring Se", "isotope": "115In", "quadrupole_coupling_size_MHz": 31.1, "highest_NQR_line_MHz": 5.17}, "Se1": {"Vzz_1e21_V_per_m2": -7.29, "asymmetry": 0.47}, "Se2": {"Vzz_1e21_V_per_m2": 6.86, "asymmetry": 0.69}}}, "ground_state": {"method": "r²SCAN", "program": "dft", "energy_above_hull_meV_per_atom": 17, "magnetic_order": "ferromagnetic"}, "notes_on_the_results": {"notes": ["By Löwdin's projections, In's p orbital along the axis of Vzz holds 0.56 electrons, and the two across it 0.54 each on average. These counts move charge from anions to cations, so they compare only between sites with like neighbours, and to about 0.03 electron. In our tests an imbalance of under 0.2 electron followed the gradient poorly.", "At Na1, Na2, Mn, Se1 and Se2, a coarser mesh of k-points may change the gradient by up to a quarter, or by 0.04 × 10²¹ V/m² where it is small."]}, "run_times": {"this_property": ["r²SCAN single point with electric field gradients, 2 runs (8 atoms, spin-polarised): 43 s (1,008 k-points) and 63 s (2,112 k-points) on 16 vCPUs.", "r²SCAN single point (8 atoms, 560 k-points, spin-polarised): 24 s on 16 vCPUs (AMD EPYC).", "Together these used 35 vCPU-minutes."]}}